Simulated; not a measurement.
{"formula": "V5Fe6Zn", "space_group": "Immm", "property": "magnetocrystalline anisotropy and orbital moments", "method": {"name": "r²SCAN with spin–orbit coupling, in the projected form, by second variation, summed by tetrahedra, without the spins' canting", "program": "dft", "known_error": "On 20 ferromagnetic metals in our tests, given their measured structures and orders, it had the measured easy direction for 16 and the anisotropy constant within a factor of two for 10, but another order can reverse its sign. r²SCAN has no unique form for spins that can tilt. On 60 random magnets with small cells, in the DFT code but with smearing, older PAW data and coarser k-meshes, the spin–orbit part in its multicollinear form, which we trust less, differed from the projected form's by a median of 21%, and had the other sign for 6."}, "notes": ["The anisotropy is for 0 K, and includes the dipolar energy. We haven't tested the orbital moments against measurements.", "The remaining notes are on the crystal's structure and ground state.", "r²SCAN puts the magnetic metals Cr, Fe and Co too low in energy beside many of their compounds, so one that has been made can seem unstable, most of all where that element is among its competing phases.", "r²SCAN can give a metal moments that are too large, or that the real one lacks, and can choose the wrong order."], "caution": "Some of these results are doubtful; see the notes after them.", "structure": {"cell": {"a": 4.149, "b": 5.888, "c": 12.461}, "sites": [["V", "2a", 0, 0, 0], ["V", "4i", 0, 0, 0.3388], ["V", "4j", 0.5, 0, 0.1682], ["Fe", "4h", 0, 0.2618, 0.5], ["Fe", "8l", 0, 0.2461, 0.1696], ["Zn", "2d", 0.5, 0, 0.5]], "relaxed_in": "r²SCAN", "starting_structure": "a calculated one from the Alexandria database"}, "values": {"anisotropy_constant_MJ_per_m3": 0.039, "anisotropy_energy_meV_per_magnetic_atom": 0.0034, "easy_axis": "a", "hard_axis": "b", "direction_is_clear_of_the_k_point_error": false, "spin_magnetisation_T": 0.48, "orbital_moments_μB": {"spins along a": {"V1": -0.024, "V2": -0.024, "V3": -0.025, "Fe1": 0.053, "Fe2": 0.055}, "spins along c": {"V1": -0.024, "V2": -0.026, "V3": -0.026, "Fe1": 0.061, "Fe2": 0.052}}}, "ground_state": {"method": "r²SCAN", "program": "dft", "energy_above_hull_meV_per_atom": 83, "magnetic_order": "ferrimagnetic"}, "notes_on_the_results": {"notes": ["In the calculated order, spins are opposed in all of the Fe1–V1 pairs at 2.50 Å and in all of the Fe2–V3 pairs at 2.51 Å. An element's sites are numbered as they come in the structure. The real crystal's pattern can be another.", "Spin–orbit coupling is added to the collinear state by second variation. In r²SCAN the spin moments within atomic spheres are V1 −1.34, V2 −1.43, V3 −1.40, Fe1 2.51, Fe2 2.54, Zn −0.04 μB. The magnetic atoms are taken to be those of V1, V2, V3, Fe1 and Fe2.", "The easiest direction comes out as a. Spins along c cost 0.0034 meV per magnetic atom more, and along b, the hardest, 0.0042. The barrier between the first two is K = 0.039 MJ/m³, to within about 0.049 from the k-points and how they are summed. K is too near its error, so which direction is easier isn't settled.", "In meV per magnetic atom, the energy along c less that along a is made of −0.0048 from spin–orbit coupling in second variation with smearing, +0.0084 from removing the smearing and −0.0002 from the dipolar fields between the atoms (without a sample's shape). Half the change in each element's spin–orbit energy is V −0.0028, Fe −0.0026, Zn +0.0003. That splits what two elements cause together equally between them, and would add up to the first part if second order were exact. The shares leave out what removing the smearing adds, so they are at best a rough guide to which element causes the anisotropy.", "Orbital moments are means over a site's atoms, projected on orthogonalised (Löwdin) atomic orbitals, in second variation, and positive where parallel to the atom's spin.", "The anisotropy field 2|K|/M would be 0.205 T and the hardness 0.46, but no field, magnetic hardness or energy product is given as a value, since K's sign isn't settled.", "The dipolar part is summed over the spin density of the run without spin–orbit coupling. It leaves out each atom's field on itself, taking an atom to be all the points that lie nearest to it.", "In its projected form, r²SCAN sees the spin density only along the direction that is being tested, so a tilt of the spins away from that direction has no exchange field. Symmetry lets the spins cant when they lie along some of these directions. The projected form leaves out the energy of that canting, which can exceed the whole anisotropy, and reverse its sign.", "The finest k-mesh has 1,944 points. The directions' energies are summed on it by tetrahedra, which have no smearing but converge more slowly with the k-mesh. The density, the spin and orbital moments and the elements' shares have a Gaussian smearing of 0.1 eV. The PAW data and the cutoff, of 561 eV, are the defaults of the DFT code."]}, "run_times": {"this_property": ["r²SCAN single point (12 atoms, 243 k-points, spin-polarised): 1.9 min on 4 vCPUs (Intel Xeon).", "NumPy and SciPy, dipolar sum over the spin density: 23 s on 4 vCPUs (Intel Xeon).", "r²SCAN single point with force-theorem magnetic anisotropy, continued from the converged state (12 atoms, 243 k-points, 1,944-point k-mesh for the non-self-consistent bands, spin-polarised): 16 min on 4 vCPUs (Intel Xeon).", "Together these used 73 vCPU-minutes."]}}